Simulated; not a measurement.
{"formula": "Ba2Mg3Si4", "space_group": "C2/m", "property": "phonon spectrum", "method": {"name": "harmonic phonons by finite displacements in r²SCAN", "program": "The DFT code for the forces and phonopy 4.13 for the interpolation, with our own scripts for the force constants and sums", "known_error": "In our tests on crystals that r²SCAN makes metals without moments, the entropy at 298 K was typically 2% from the measured one and at worst 13% too low (13 crystals), the highest optical frequency at Γ, without any longitudinal shift, typically 4% and at worst 14% (14), and the zone's boundary wasn't tested."}, "notes": ["The force constants are from frozen waves at 14 distinct wavevectors, on a superlattice that is at least 18 Å across.", "The k-mesh stands for a supercell 37 Å across, and not the 48 or more that we aim at in a metal, to keep within our limits on one calculation's memory and time. The softest waves were calculated again with more k-points.", "The electrons are smeared by 0.15 eV, which weakens any anomaly that comes from the Fermi surface.", "The sums over the modes are given whether or not the crystal survives to each temperature, and leave out anharmonicity, thermal expansion and the electrons' part.", "The k-points can move a metal's low modes far: in our tests a denser mesh raised one by half in one metal, and made a large imaginary one real in another.", "An instability that the Fermi surface causes between the calculated wavevectors could be missed, as could a weak one to a uniform strain.", "The Debye temperature is that of a Debye spectrum with the same mean frequency, and can lie far from the usual one, which rests on the sound waves.", "The dispersion's lines are in the reciprocal axes of the conventional cell, and run from Γ up to the wave that doubles the primitive cell. A point with * is interpolated, which is least sure for the lowest branches, and can make a real mode imaginary.", "Wavevectors q are in the reciprocal axes of the conventional cell."], "caution": "Some of these results are doubtful; see the notes after them.", "values": {"has_imaginary_modes": false, "highest_frequency_cm-1": 398, "optical_frequencies_at_gamma_cm-1": [59, 62, 65, 65, 83, 88, 89, 90, 95, 116, 124, 126, 129, 131, 133, 136, 137, 143, 150, 153, 156, 156, 167, 174, 188, 190, 196, 202, 214, 216, 217, 238, 250, 255, 257, 262, 266, 268, 273, 278, 278, 282, 285, 289, 296, 308, 330, 334, 359, 374, 396], "frequencies_at_zone_boundary_cm-1": {"q = (0, 0, 1/2)": [34, 36, 36, 37, 56, 59, 73, 80, 81, 83, 96, 96, 119, 121, 126, 129, 131, 132, 136, 139, 143, 147, 147, 156, 159, 173, 182, 182, 191, 200, 204, 212, 215, 216, 231, 250, 255, 258, 262, 268, 270, 273, 277, 280, 284, 285, 289, 292, 310, 330, 336, 358, 374, 396], "q = (1, 0, 1/2)": [65, 72, 75, 75, 80, 80, 82, 84, 87, 91, 95, 99, 115, 121, 124, 132, 138, 147, 148, 150, 156, 159, 159, 168, 169, 179, 184, 195, 198, 200, 204, 212, 215, 216, 234, 247, 247, 250, 253, 263, 269, 269, 269, 271, 271, 275, 281, 282, 296, 325, 335, 350, 376, 398], "q = (1, 0, 0)": [69, 71, 73, 78, 79, 80, 83, 84, 85, 90, 95, 96, 117, 119, 134, 136, 140, 141, 149, 149, 150, 152, 160, 170, 172, 178, 184, 195, 196, 204, 210, 215, 215, 217, 225, 241, 250, 251, 256, 263, 269, 269, 270, 271, 272, 275, 281, 282, 296, 325, 335, 353, 373, 398], "q = (1/2, 1/2, 1/2)": [75, 77, 86, 87, 88, 89, 91, 92, 94, 95, 96, 99, 145, 149, 152, 153, 161, 165, 168, 171, 173, 177, 188, 189, 195, 202, 205, 208, 208, 210, 211, 217, 218, 225, 228, 231, 239, 244, 252, 253, 256, 260, 260, 266, 271, 273, 286, 287, 300, 323, 326, 356, 370, 391], "q = (1/2, 1/2, 0)": [75, 76, 86, 87, 88, 89, 91, 92, 94, 94, 96, 100, 143, 149, 152, 156, 162, 164, 167, 169, 176, 176, 186, 193, 196, 199, 202, 206, 206, 212, 212, 217, 218, 224, 225, 234, 241, 243, 252, 253, 255, 259, 260, 264, 271, 275, 285, 286, 299, 323, 327, 357, 371, 391]}, "dispersion_cm-1": {"(ζ, 0, 0)": {"ζ = 0": [0, 0, 0, 59, 62, 65, 65, 83, 88, 89, 90, 95, 116, 124, 126, 129, 131, 133, 136, 137, 143, 149, 153, 156, 156, 167, 174, 188, 190, 197, 202, 214, 216, 217, 238, 250, 255, 257, 262, 266, 268, 273, 278, 278, 282, 285, 289, 295, 308, 330, 334, 359, 374, 396], "ζ = 1/2": [44, 46, 64, 67, 69, 73, 75, 85, 88, 91, 92, 95, 120, 123, 131, 131, 137, 139, 141, 148, 151, 154, 156, 157, 166, 172, 177, 188, 191, 196, 203, 213, 214, 218, 234, 250, 251, 256, 263, 267, 268, 269, 273, 274, 279, 280, 284, 289, 302, 330, 332, 355, 374, 397], "ζ = 1": [69, 71, 73, 78, 79, 80, 83, 84, 85, 90, 95, 96, 117, 119, 134, 136, 140, 141, 149, 149, 150, 152, 160, 170, 172, 178, 184, 195, 196, 204, 210, 215, 215, 217, 225, 241, 250, 251, 256, 263, 269, 269, 270, 271, 272, 275, 281, 282, 296, 325, 335, 353, 373, 398]}, "(0, ζ, 0)": {"ζ = 0": [0, 0, 0, 59, 62, 65, 65, 83, 88, 89, 90, 95, 116, 124, 126, 129, 131, 133, 136, 137, 143, 149, 153, 156, 156, 167, 174, 188, 190, 197, 202, 214, 216, 217, 238, 250, 255, 257, 262, 266, 268, 273, 278, 278, 282, 285, 289, 295, 308, 330, 334, 359, 374, 396], "ζ = 1/2": [75, 79, 86, 87, 88, 90, 91, 93, 93, 94, 94, 98, 151, 153, 153, 156, 162, 163, 168, 168, 175, 180, 186, 190, 195, 199, 199, 205, 206, 208, 216, 217, 219, 222, 222, 226, 239, 246, 254, 255, 256, 259, 261, 266, 271, 276, 283, 285, 300, 325, 327, 357, 371, 392], "ζ = 1": [69, 71, 73, 78, 79, 80, 83, 84, 85, 90, 95, 96, 117, 119, 134, 136, 140, 141, 149, 149, 150, 152, 160, 170, 172, 178, 184, 195, 196, 204, 210, 215, 215, 217, 225, 241, 250, 251, 256, 263, 269, 269, 270, 271, 272, 275, 281, 282, 296, 325, 335, 353, 373, 398]}, "(0, 0, ζ)": {"ζ = 0": [0, 0, 0, 59, 62, 65, 65, 83, 88, 89, 90, 95, 116, 124, 126, 129, 131, 133, 136, 137, 143, 149, 153, 156, 156, 167, 174, 188, 190, 197, 202, 214, 216, 217, 238, 250, 255, 257, 262, 266, 268, 273, 278, 278, 282, 285, 289, 295, 308, 330, 334, 359, 374, 396], "ζ = 1/4*": [18, 19, 30, 49, 52, 69, 75, 78, 82, 86, 95, 96, 117, 123, 126, 129, 132, 132, 136, 138, 143, 148, 149, 156, 158, 172, 176, 187, 191, 198, 202, 213, 215, 217, 235, 250, 255, 257, 262, 267, 270, 273, 277, 279, 283, 285, 289, 294, 309, 330, 335, 359, 374, 396], "ζ = 1/2": [34, 36, 36, 37, 56, 59, 73, 80, 81, 83, 96, 96, 119, 121, 126, 129, 131, 132, 136, 139, 143, 147, 147, 156, 159, 173, 182, 182, 191, 200, 204, 212, 215, 216, 231, 250, 255, 258, 262, 268, 270, 273, 277, 280, 284, 285, 289, 292, 310, 330, 336, 358, 374, 396]}}, "density_of_states": {"bin_width_cm-1": 20, "percent_of_modes": [0, 0, 1, 6, 14, 0, 4, 9, 10, 9, 9, 4, 8, 10, 6, 1, 4, 2, 2, 2]}, "mean_frequency_cm-1": 197, "mean_frequency_by_element_cm-1": {"Ba": 90, "Mg": 216, "Si": 235}, "debye_temperature_of_the_mean_frequency_K": 377, "widest_gap_cm-1": 15, "branch_groups": [{"branches": 12, "range_cm-1": [0, 100], "kinetic_energy_percent": {"Ba": 91}}, {"branches": 37, "range_cm-1": [115, 310], "kinetic_energy_percent": {"Si": 51, "Mg": 46}}, {"branches": 2, "range_cm-1": [323, 336], "kinetic_energy_percent": {"Si": 87, "Mg": 13}}, {"branches": 1, "range_cm-1": [350, 359], "kinetic_energy_percent": {"Si": 95}}, {"branches": 1, "range_cm-1": [370, 376], "kinetic_energy_percent": {"Si": 96}}, {"branches": 1, "range_cm-1": [391, 398], "kinetic_energy_percent": {"Si": 98}}], "zero_point_energy_meV_per_atom": 36.6, "vibrational_free_energy_meV_per_atom": {"50 K": 36, "100 K": 33, "200 K": 17, "298 K": -9, "600 K": -132, "1000 K": -354}, "vibrational_entropy_J_per_K_mol_atoms": {"50 K": 2.5, "100 K": 9.1, "200 K": 21.3, "298 K": 30.1, "600 K": 46.7, "1000 K": 59.3}, "isochoric_heat_capacity_J_per_K_mol_atoms": {"50 K": 5.6, "100 K": 13.8, "200 K": 20.8, "298 K": 22.9, "600 K": 24.4, "1000 K": 24.7}, "isochoric_specific_heat_at_298_K_J_per_g_K": 0.448, "mean_on_site_force_constant_N_per_m": {"Ba": 73, "Mg": 71, "Si": 102}, "rms_displacement_along_one_axis_at_298_K_Å": {"Ba": 0.09, "Mg": 0.098, "Si": 0.09}, "rms_displacement_along_one_axis_at_0_K_Å": {"Ba": 0.038, "Mg": 0.059, "Si": 0.054}, "rms_displacement_by_axis_at_298_K_Å": {"Ba": {"a": 0.094, "b": 0.089, "c": 0.088}, "Mg": {"a": 0.096, "b": 0.097, "c": 0.1}, "Si": {"a": 0.086, "b": 0.096, "c": 0.086}}}, "structure": {"cell": {"a": 12.092, "b": 4.627, "c": 15.677, "beta": 94.86}, "sites": [["Ba", "4i", 0.0595, 0, 0.3654], ["Ba", "4i", 0.1585, 0, 0.0898], ["Mg", "4i", 0.1042, 0, 0.8448], ["Mg", "4i", 0.2192, 0, 0.5688], ["Mg", "4i", 0.3388, 0, 0.2948], ["Si", "4i", 0.2787, 0, 0.7455], ["Si", "4i", 0.401, 0, 0.4702], ["Si", "4i", 0.4407, 0, 0.0576], ["Si", "4i", 0.4754, 0, 0.7954]], "relaxed_in": "r²SCAN", "starting_structure": "a calculated one from the Materials Project"}, "ground_state": {"method": "r²SCAN", "program": "dft", "energy_above_hull_meV_per_atom": 0, "magnetic_order": "none"}, "notes_on_the_results": {"notes": ["The zone's boundary is listed only where a wave doubles the cell. The softest mode there has 65% of its kinetic energy on Ba, 18% on Si and 17% on Mg, and moves the atoms mostly along a.", "It's calculated as a metal, without LO–TO splitting, so if the real crystal has a gap, the top of each band of modes may be too low."]}, "run_times": {"this_property": ["r²SCAN single point, 336 runs: from 10 s (18 atoms, 96 k-points) to 3.4 min (36 atoms, 128 k-points) on 16 vCPUs, summing to 6.9 h.", "phonopy, phonon spectrum and thermal properties from given force constants (18 atoms): 3 s on 4 vCPUs (Intel Xeon).", "phonopy, phonon density of states from given force constants (18 atoms): 2 s on 4 vCPUs (Intel Xeon).", "phonopy, phonon dispersion from given force constants (18 atoms): 2 s on 4 vCPUs (AMD EPYC).", "Together these used 110 vCPU-hours."]}}